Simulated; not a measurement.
{"series": "Permittivity and gap: perovskite SrTiO₃ with n times 1 La for Sr and 1 Sc for Ti, with its cations in a quasi-random order, stress-free", "what_changes": "the share", "about": "These values are gathered from the members' own records, and the series may have further members that aren't given here. A pair of members is compared in the methods that have both. The methods disagree on it if two put it in opposite orders, each by more than any stated margin, and it's otherwise too close to tell if one is within that margin. Signs are counted likewise. A percentage is null where the mean size is within the margin. Agreement between methods doesn't show that they're right.", "quantities": [{"quantity": "1000 over the mean static permittivity", "methods_and_checks": [{"for": ["n = 0"], "about": "DFT in VASP at 0 K, in small ordered cells, from structures that the learned potential PET-MAD proposed. Each functional has its own relaxations. A ferroelectric cell's permittivity is that of one frozen domain. So a dopant or strain that makes it more polar can lower it here, and yet raise it at room temperature, by bringing the Curie point nearer. No such permittivity has a check against measurements. Of the checks against measurements that bear on such cells, r²SCAN+rVV10 passed 2 and missed 2, as the members' records say. Undoped SrTiO₃ is slightly ferroelectric here in r²SCAN+rVV10 and PBEsol, but not in the LDA, so a change that undoes this can raise its permittivity. The real crystal isn't polar even when cold, because of its ions' quantum motion, which is left out here."}, {"for": ["n = 1 in 8 formula units, Sr₇LaTi₇ScO₂₄", "n = 2 in 8 formula units, Sr₆La₂Ti₆Sc₂O₂₄", "n = 4 in 8 formula units, Sr₄La₄Ti₄Sc₄O₂₄"], "about": "DFT in VASP at 0 K, in small ordered cells, from structures that the learned potential PET-MAD proposed. Each functional has its own relaxations. A ferroelectric cell's permittivity is that of one frozen domain. So a dopant or strain that makes it more polar can lower it here, and yet raise it at room temperature, by bringing the Curie point nearer. No such permittivity has a check against measurements. Of the checks against measurements that bear on such cells, r²SCAN+rVV10 passed 2 and missed 3, as the members' records say. It missed the check of changes with doping and alloying. A doped cell is one arrangement in one shape of cell, either of which can decide the sign of a change. Undoped SrTiO₃ is slightly ferroelectric here in r²SCAN+rVV10 and PBEsol, but not in the LDA, so a change that undoes this can raise its permittivity. The real crystal isn't polar even when cold, because of its ions' quantum motion, which is left out here."}], "members": [{"member": "n = 0", "note": "By formal charges, its ions' shifts give a polarisation in µC/cm² of 8.6 in r²SCAN+rVV10, 13.5 in PBEsol and 0 in the LDA. Its own record lists a doubt.", "r²SCAN+rVV10": 1.5, "PBEsol": 3.1, "LDA": 1.5}, {"member": "n = 1 in 8 formula units, Sr₇LaTi₇ScO₂₄", "note": "By formal charges, its ions' shifts give a polarisation in µC/cm² of 13.2 in r²SCAN+rVV10, 16.6 in PBEsol and 11.4 in the LDA. Its own record lists a doubt.", "r²SCAN+rVV10": 7.7, "PBEsol": 9.5, "LDA": 7.0}, {"member": "n = 2 in 8 formula units, Sr₆La₂Ti₆Sc₂O₂₄", "note": "As the cell repeats, its added La and Sc atoms form endless rows of sites under 4 Å apart. By formal charges, its ions' shifts give a polarisation in µC/cm² of 16.3 in r²SCAN+rVV10, 19.4 in PBEsol and 15.1 in the LDA. Its own record lists a doubt.", "r²SCAN+rVV10": 12.9, "PBEsol": 14.4, "LDA": 11.6}, {"member": "n = 4 in 8 formula units, Sr₄La₄Ti₄Sc₄O₂₄", "note": "As the cell repeats, its added La and Sc atoms form an endless network of sites under 4 Å apart. By formal charges, its ions' shifts give a polarisation in µC/cm² of 10.4 in r²SCAN+rVV10, 11.6 in PBEsol and 9.7 in the LDA. Its own record lists a doubt.", "r²SCAN+rVV10": 19.5, "PBEsol": 20.0, "LDA": 17.1}], "agreement": {"margin": 0.4, "all methods": {"on_each_member's_sign": {"agree": 4, "disagree": 0}, "on_each_pair's_order": {"agree": 6, "disagree": 0}}, "PBEsol against r²SCAN+rVV10": {"on_each_member's_sign": {"agree": 4, "disagree": 0}, "on_each_pair's_order": {"agree": 6, "disagree": 0}, "mean_difference": 1.35, "mean_absolute_difference_as_percent_of_the_mean_size": 13.0, "mean_absolute_difference_in_changes_between_members_as_percent_of_their_mean_size": 6.8}, "LDA against r²SCAN+rVV10": {"on_each_member's_sign": {"agree": 4, "disagree": 0}, "on_each_pair's_order": {"agree": 6, "disagree": 0}, "mean_difference": -1.1, "mean_absolute_difference_as_percent_of_the_mean_size": 10.6, "mean_absolute_difference_in_changes_between_members_as_percent_of_their_mean_size": 13.2}}}, {"quantity": "the permittivity between fields of ±1 MV/cm along the most polarisable axis", "methods_and_checks": [{"for": ["n = 0"], "about": "DFT in VASP at 0 K, in small ordered cells, from structures that the learned potential PET-MAD proposed. Each functional has its own relaxations. Of the checks against measurements that bear on such cells, r²SCAN+rVV10 passed none and missed 1, as the members' records say."}, {"for": ["n = 1 in 8 formula units, Sr₇LaTi₇ScO₂₄", "n = 2 in 8 formula units, Sr₆La₂Ti₆Sc₂O₂₄", "n = 4 in 8 formula units, Sr₄La₄Ti₄Sc₄O₂₄"], "about": "DFT in VASP at 0 K, in small ordered cells, from structures that the learned potential PET-MAD proposed. Each functional has its own relaxations. Of the checks against measurements that bear on such cells, r²SCAN+rVV10 passed none and missed 1, as the members' records say. A doped cell is one arrangement in one shape of cell, either of which can decide the sign of a change."}], "members": [{"member": "n = 0", "note": "The field switches it in r²SCAN+rVV10 and PBEsol. Its own record lists a doubt.", "r²SCAN+rVV10": 239.0, "PBEsol": 267.0, "LDA": 195.0}, {"member": "n = 1 in 8 formula units, Sr₇LaTi₇ScO₂₄", "note": "The field switches it in every functional. Its own record lists a doubt.", "r²SCAN+rVV10": 215.0, "PBEsol": 228.0, "LDA": 189.0}, {"member": "n = 2 in 8 formula units, Sr₆La₂Ti₆Sc₂O₂₄", "note": "As the cell repeats, its added La and Sc atoms form endless rows of sites under 4 Å apart. The field switches it in r²SCAN+rVV10. Its own record lists a doubt.", "r²SCAN+rVV10": 251.0, "PBEsol": 214.0, "LDA": 178.0}, {"member": "n = 4 in 8 formula units, Sr₄La₄Ti₄Sc₄O₂₄", "note": "As the cell repeats, its added La and Sc atoms form an endless network of sites under 4 Å apart. The field switches it in every functional. Its own record lists a doubt.", "r²SCAN+rVV10": 95.3, "PBEsol": 99.8, "LDA": 84.6}], "agreement": {"margin": 5.8, "all methods": {"on_each_member's_sign": {"agree": 4, "disagree": 0}, "on_each_pair's_order": {"agree": 4, "disagree": 2}}, "PBEsol against r²SCAN+rVV10": {"on_each_member's_sign": {"agree": 4, "disagree": 0}, "on_each_pair's_order": {"agree": 4, "disagree": 2}, "mean_difference": 2.12, "mean_absolute_difference_as_percent_of_the_mean_size": 10.3, "mean_absolute_difference_in_changes_between_members_as_percent_of_their_mean_size": 41.4}, "LDA against r²SCAN+rVV10": {"on_each_member's_sign": {"agree": 4, "disagree": 0}, "on_each_pair's_order": {"agree": 4, "disagree": 2}, "mean_difference": -38.4, "mean_absolute_difference_as_percent_of_the_mean_size": 19.2, "mean_absolute_difference_in_changes_between_members_as_percent_of_their_mean_size": 41.7}}}, {"quantity": "the gap, in eV", "methods_and_checks": [{"for": ["n = 0"], "about": "DFT in VASP at 0 K, in small ordered cells, from structures that the learned potential PET-MAD proposed. Each functional has its own relaxations, but for the hybrids and any G₀W₀, which are on the r²SCAN+rVV10 structures. Of the checks against measurements that bear on such cells, HSE06 passed 1 and missed none, as the members' records say."}, {"for": ["n = 1 in 8 formula units, Sr₇LaTi₇ScO₂₄", "n = 2 in 8 formula units, Sr₆La₂Ti₆Sc₂O₂₄", "n = 4 in 8 formula units, Sr₄La₄Ti₄Sc₄O₂₄"], "about": "DFT in VASP at 0 K, in small ordered cells, from structures that the learned potential PET-MAD proposed. Each functional has its own relaxations, but for the hybrids and any G₀W₀, which are on the r²SCAN+rVV10 structures. Of the checks against measurements that bear on such cells, HSE06 passed 1 and missed none, as the members' records say. A doped cell is one arrangement in one shape of cell, either of which can decide the sign of a change."}], "members": [{"member": "n = 0", "note": "Its own record lists a doubt.", "r²SCAN+rVV10": 2.38, "PBEsol": 2.12, "LDA": 1.98, "HSE06": 3.49, "dielectric-dependent hybrid": 3.42}, {"member": "n = 1 in 8 formula units, Sr₇LaTi₇ScO₂₄", "note": "Its own record lists a doubt.", "r²SCAN+rVV10": 2.58, "PBEsol": 2.26, "LDA": 2.14, "HSE06": 3.72, "dielectric-dependent hybrid": 3.72}, {"member": "n = 2 in 8 formula units, Sr₆La₂Ti₆Sc₂O₂₄", "note": "As the cell repeats, its added La and Sc atoms form endless rows of sites under 4 Å apart. Its own record lists a doubt.", "r²SCAN+rVV10": 2.65, "PBEsol": 2.33, "LDA": 2.12, "HSE06": 3.81, "dielectric-dependent hybrid": 3.87}, {"member": "n = 4 in 8 formula units, Sr₄La₄Ti₄Sc₄O₂₄", "note": "As the cell repeats, its added La and Sc atoms form an endless network of sites under 4 Å apart. Its own record lists a doubt.", "r²SCAN+rVV10": 2.9, "PBEsol": 2.55, "LDA": 2.41, "HSE06": 4.1, "dielectric-dependent hybrid": 4.23}], "agreement": {"margin": 0.02, "all methods": {"on_each_member's_sign": {"agree": 4, "disagree": 0}, "on_each_pair's_order": {"agree": 5, "disagree": 0, "too_close_to_tell": 1}}, "PBEsol against r²SCAN+rVV10": {"on_each_member's_sign": {"agree": 4, "disagree": 0}, "on_each_pair's_order": {"agree": 6, "disagree": 0}, "mean_difference": -0.312, "mean_absolute_difference_as_percent_of_the_mean_size": 11.9, "mean_absolute_difference_in_changes_between_members_as_percent_of_their_mean_size": 16.6}, "LDA against r²SCAN+rVV10": {"on_each_member's_sign": {"agree": 4, "disagree": 0}, "on_each_pair's_order": {"agree": 5, "disagree": 0, "too_close_to_tell": 1}, "mean_difference": -0.465, "mean_absolute_difference_as_percent_of_the_mean_size": 17.7, "mean_absolute_difference_in_changes_between_members_as_percent_of_their_mean_size": 27.0}, "HSE06 against r²SCAN+rVV10": {"on_each_member's_sign": {"agree": 4, "disagree": 0}, "on_each_pair's_order": {"agree": 6, "disagree": 0}, "mean_difference": 1.15, "mean_absolute_difference_as_percent_of_the_mean_size": 43.9, "mean_absolute_difference_in_changes_between_members_as_percent_of_their_mean_size": 17.8}, "dielectric-dependent hybrid against r²SCAN+rVV10": {"on_each_member's_sign": {"agree": 4, "disagree": 0}, "on_each_pair's_order": {"agree": 6, "disagree": 0}, "mean_difference": 1.18, "mean_absolute_difference_as_percent_of_the_mean_size": 45.0, "mean_absolute_difference_in_changes_between_members_as_percent_of_their_mean_size": 58.3}}}]}